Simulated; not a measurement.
{"formula": "PbO2", "space_group": "P4_2/mnm", "property": "vacancy", "of": {"defect": "Pb vacancy", "charge": 0}, "method": {"name": "r²SCAN supercell, relaxed in a fixed cell", "program": "dft", "known_error": "In 25 pure metals the vacancy's energy was 0.3 eV from the measured one on average and up to 1.1 eV off; no alloy or metallic compound was checked, and of magnetic compounds only two oxides, whose O vacancies were 0.3 and 0.9 eV too high."}, "notes": ["The values leave out spin–orbit coupling."], "caution": "The crystal's structure or ground state is in some doubt; see the notes after the results.", "structure": {"cell": {"a": 4.985, "c": 3.405}, "sites": [["Pb", "2a", 0, 0, 0], ["O", "4f", 0.3073, 0.3073, 0]], "relaxed_in": "r²SCAN", "starting_structure": "a measured one from the Crystallography Open Database"}, "values": {"formation_energy_with_its_atom_put_in_its_element_eV": null, "element_as": null, "change_of_net_moment_muB": null}, "ground_state": {"method": "r²SCAN", "program": "dft", "energy_above_hull_meV_per_atom": 0, "magnetic_order": "none"}, "notes_on_the_results": {"notes": ["Its energy isn't settled. The electrons or holes that it frees crowd the bands of so small a supercell, which can make its energy far too high. In a supercell of 48 atoms that repeats every 9.8 Å, the calculation gave 7.54 eV for the vacancy, against fcc Pb (space group Fm-3m). A lone vacancy's energy in this crystal may be very different, so nothing here counts as a value. A learned potential (PET-OMat) gave DFT its first guess.", "The remaining notes are on the crystal's structure and ground state.", "The ground state's bands, in r²SCAN, touch or overlap only slightly, and that functional can close a real gap."]}, "run_times": {"this_property": ["The learned potential PET-OMat, relaxations of a supercell with a vacancy (47 atoms, 1 defect position): 45 s on 16 vCPUs (AMD EPYC).", "r²SCAN relaxation in a fixed cell, 3 runs (3×3×3 k-mesh): from 70 s (47 atoms, 4 steps) to 9.3 min (47 atoms, 11 steps) on 16 vCPUs, summing to 14 min.", "r²SCAN single point, 2 runs (6 atoms): 4 s (216 k-points) and 13 s (1,536 k-points) on 4 vCPUs (Intel Xeon).", "r²SCAN single point, 2 runs (47 atoms): 13 s (3×3×3 k-mesh) and 6.3 min (192 k-points) on 16 vCPUs (AMD EPYC).", "Together these used 5.8 vCPU-hours.", "Its runs, timed or not, include those on the perfect crystal, but not any shared ones behind its element's energy."]}}